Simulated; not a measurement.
{"formula": "Pu2H4Se", "space_group": "R-3m", "property": "electric field gradients and quadrupole couplings", "method": {"name": "r²SCAN", "program": "dft", "known_error": "In our tests on 74 crystals, none a known magnet or with a U, 83 quadrupole couplings lay typically 10% from the measured ones, but small ones can be far off, and in four salts with nearly degenerate d orbitals Fe's Mössbauer splittings were mostly 1.6 to 3 times too large."}, "notes": ["The gradients are for atoms at rest. Vzz is the tensor's principal value of largest size. A coupling is the size of eQVzz/h, for the isotope's tabulated quadrupole moment Q (Stone, IAEA, INDC(NDS)-0833, 2021). A site's number counts its element's sites in the structure's order.", "Spin–orbit coupling is left out, which can move the gradients at and beside Pu. In our tests it moved some heavy elements' by next to nothing, and Bi's in Bi₂Se₃ by over half.", "The gradients are those of the magnetic state, whose order, uneven filling of the orbitals or slight distortion can give a site a gradient or an asymmetry that the structure's symmetry forbids. Where it makes a site's atoms differ, the largest is given. An NQR line leaves out the hyperfine field of that order, which would split it.", "Our tests had no ²H.", "The remaining notes are on the crystal's structure and ground state.", "A partly filled 5f shell has several states in r²SCAN, and a calculation can end in one that is up to 0.1 eV per atom above the lowest, with another gap and another ranking of the magnetic orders.", "r²SCAN puts the filled 5f levels of plutonium too high and the empty ones too low, so the real gap may be much wider than r²SCAN's.", "The ground state's two gaps alone don't show whether spin–orbit coupling has inverted the bands.", "With spin–orbit coupling a gap in r²SCAN is usually too narrow, unless the bands are inverted, so it needn't be nearer the real one than the gap without.", "r²SCAN can choose the wrong magnetic order, or give one to a crystal that really has none."], "caution": "The crystal's structure or ground state is in some doubt; see the notes after the results.", "structure": {"cell": {"a": 3.864, "c": 21.888}, "sites": [["Pu", "6c", 0, 0, 0.2415], ["H", "6c", 0, 0, 0.1368], ["H", "6c", 0, 0, 0.4349], ["Se", "3a", 0, 0, 0]], "relaxed_in": "r²SCAN", "starting_structure": "a calculated one from the Alexandria database"}, "values": {"sites": {"Pu": {"Vzz_1e21_V_per_m2": null}, "H1": {"Vzz_1e21_V_per_m2": 0.193, "asymmetry": 0.0, "Vzz_axis": "along c (towards a neighbouring Pu)", "isotope": "2H", "quadrupole_coupling_size_MHz": 0.013, "highest_NQR_line_MHz": 0.01}, "H2": {"Vzz_1e21_V_per_m2": -0.53, "asymmetry": 0.0, "Vzz_axis": "along c", "isotope": "2H", "quadrupole_coupling_size_MHz": 0.036, "highest_NQR_line_MHz": 0.027}, "Se": {"Vzz_1e21_V_per_m2": 5.26, "asymmetry": 0.0}}}, "ground_state": {"method": "r²SCAN", "program": "dft", "energy_above_hull_meV_per_atom": 0, "magnetic_order": "antiferromagnetic"}, "notes_on_the_results": {"notes": ["In 10²¹ V/m², Vzz comes out as +9.06 (asymmetry 0.00) at Pu. That isn't given as a value, since the f shell may be partly filled, and this calculation can't be relied on for which of its orbitals are filled.", "The remaining notes are on the crystal's structure and ground state.", "The ground state's moments on plutonium are the spins alone, without the orbital moments that spin–orbit coupling brings. The real moments on plutonium, and their order, may be quite different, or they may vanish."]}, "run_times": {"this_property": ["r²SCAN single point with electric field gradients (7 atoms, 400 k-points, spin-polarised): 65 s on 4 vCPUs (Intel Xeon)."]}}